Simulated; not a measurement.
{"formula": "NaCuP2O7", "space_group": "Cc", "property": "relaxed structure and formation energy", "method": {"name": "r²SCAN", "program": "dft", "known_error": "On oxides and halides in our tests, it missed measured formation enthalpies by 0.07 eV per atom and volumes by 1% on average. Its competing phases and elements may have used any of our builds. Put on one zero, their energies agreed within 0.13 meV per atom in nine of ten, but about one magnetic run in fifty ended in another state."}, "notes": ["A learned potential took the relaxation's first steps, and DFT finished it. No distortion of lower symmetry was looked for, except any that an order of spins or orbitals brings, so the crystal may be unstable against one.", "The hull is built from a list of measured and predicted phases of these elements, in the same method. Most of those were relaxed by a learned potential and then loosely by DFT, which in a few left the potential's cell as it was.", "In our tests the cohesive energies of 22 transition metals missed by 0.4 eV per atom on average, and a compound carries its elements' errors in proportion.", "A label such as P1 counts that element's sites, in the structure's order.", "The formation energy is relative to bcc Na, fcc Cu, black P (measured enthalpies usually start from red P or else from white P, which lies higher) and O₂ molecules.", "The relaxed crystal is itself among the listed phases, one from the Materials Project.", "In our tests on oxides and fluorides of Cu or Ag that is beyond divalent, the gap in r²SCAN was typically 45 to 65% narrower than HSE06's, which may itself be too wide."], "structure": {"cell": {"a": 15.682, "b": 5.156, "c": 8.123, "beta": 116.14}, "sites": [["Na", "4a", 0, 0.1427, 0], ["Cu", "4a", 0.2385, 0.0168, 0.2735], ["P", "4a", 0.1412, 0.3636, 0.4454], ["P", "4a", 0.3369, 0.3553, 0.6194], ["O", "4a", 0.059, 0.4616, 0.8847], ["O", "4a", 0.1433, 0.1634, 0.5897], ["O", "4a", 0.1448, 0.223, 0.2796], ["O", "4a", 0.24, 0.4748, 0.0408], ["O", "4a", 0.3327, 0.1843, 0.7709], ["O", "4a", 0.3334, 0.2011, 0.4534], ["O", "4a", 0.4229, 0.4798, 0.193]], "relaxed_in": "r²SCAN", "before_relaxation": {"source": "a calculated one from the Materials Project", "space_group": "Cc", "cell": {"a": 15.541, "b": 5.155, "c": 8.111, "beta": 116.25}, "sites": [["Na", "4a", 0, 0.143, 0], ["Cu", "4a", 0.2384, 0.017, 0.2739], ["P", "4a", 0.1398, 0.3628, 0.4443], ["P", "4a", 0.3375, 0.3559, 0.6212], ["O", "4a", 0.0569, 0.4633, 0.8838], ["O", "4a", 0.1422, 0.1605, 0.5871], ["O", "4a", 0.1438, 0.2254, 0.2781], ["O", "4a", 0.2394, 0.476, 0.0411], ["O", "4a", 0.3334, 0.1873, 0.7735], ["O", "4a", 0.3342, 0.1998, 0.4564], ["O", "4a", 0.4237, 0.4783, 0.194]]}}, "values": {"formation_energy_eV_per_atom": -1.945, "energy_above_hull_meV_per_atom": 55, "cohesive_energy_eV_per_atom": 4.82, "band_gap_eV": 1.06, "gap_is_direct": false, "least_direct_gap_eV": 1.14, "density_g_per_cm3": 2.93, "volume_Å3_per_atom": 13.4, "magnetic_order": "none", "dimensions_of_bonding": 3, "is_polar": true, "nearest_neighbours_Å": {"P–O": 1.47, "Cu–O": 1.81, "Na–O": 2.28}, "neighbours": {"Na": "6 O at 2.28 to 2.60 Å", "Cu": "4 O (1 at 1.81 and 3 at 1.83 Å) [CuO₄ square, angles 86 to 94°]", "P1 and P2": "4 O at 1.47 to 1.62 Å", "O1": "1 P at 1.47 Å and 1 Na at 2.28 Å", "O2, O3 and O6": "1 P at 1.55 Å, 1 Cu at 1.83 Å (P–O–Cu 129 to 134°) and 1 Na at 2.44 to 2.60 Å", "O4": "2 P at 1.62 Å (116° apart)", "O5": "1 P at 1.54 Å and 1 Cu at 1.81 Å (P–O–Cu 131°)", "O7": "1 P at 1.48 Å and 2 Na at 2.33 and 2.51 Å"}, "shortest_distances_of_other_pairs_Å": {"Na–Cu": 3.47}, "lowest_mixture_of_other_formulas": [{"formula": "Na2CuP4O12", "space_group": "C2/c", "share_of_atoms": 0.432, "formation_energy_eV_per_atom": -2.209, "structure_is_from": "the Materials Project"}, {"formula": "Na2CuP2O7", "space_group": "C2/c", "share_of_atoms": 0.273, "formation_energy_eV_per_atom": -2.172, "structure_is_from": "the Materials Project"}, {"formula": "Cu2P2O7", "space_group": "C2/c", "share_of_atoms": 0.25, "formation_energy_eV_per_atom": -1.811, "structure_is_from": "the Materials Project"}, {"formula": "O2", "space_group": "C2/m", "share_of_atoms": 0.045, "formation_energy_eV_per_atom": -0.028, "structure_is_from": "the Materials Project"}], "energy_above_that_mixture_meV_per_atom": 55}, "notes_on_the_results": {"notes": ["Through its 6 O, Na shares edges with 1 Cu and 1 P, and corners with 2 Na (Na–O–Na 126°), 1 Cu and 4 P. Through its 4 O, Cu shares an edge with 1 Na, and corners with 1 Na and 4 P. Through its 4 O, P1 shares corners with 3 Na, 2 Cu and 1 P (P–O–P 116°). Through its 4 O, P2 shares an edge with 1 Na, and corners with 1 Na, 2 Cu and 1 P (P–O–P 116°).", "Learned potentials relaxed some other structures of this formula and put them higher, and DFT didn't calculate them, so one may still be lower. Of those with another symmetry than this one, the nearest is in space group P2_1/c, and is estimated to lie about 15 meV per atom higher.", "No lower state came from starting with parallel or opposed spins.", "The band gap is indirect, from Γ to a point near k = (1, 0.39, 0). The least direct gap lies at a point near k = (0.96, 0.32, 0). Here k is in the reciprocal axes of the conventional cell."]}, "run_times": {"relaxation_and_ground_state": ["The learned potential PET-MAD, first guess at the structure, which DFT may not use (22 atoms): 11 s on 4 vCPUs (AMD EPYC).", "r²SCAN single point, 2 runs (22 atoms): 11 s (24 k-points, light settings) and 34 s (36 k-points, spin-polarised) on 4 vCPUs (Intel Xeon).", "r²SCAN single point, 2 runs (22 atoms): 5 s (24 k-points, spin-polarised, light settings) and 14 s (135 k-points) on 16 vCPUs.", "r²SCAN relaxation (22 atoms, 36 k-points, 7 steps): 6 s on 16 vCPUs (AMD EPYC).", "r²SCAN single point with band energies, 2 runs (22 atoms, 36 k-points): 5 s (bands at 28 k-points) and 9 s (bands at 86 k-points) on 16 vCPUs (AMD EPYC).", "Together these used 14 vCPU-minutes."]}}